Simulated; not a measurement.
{"material": "amorphous Si₀.₆Zr₀.₄O₂ on 4H-SiC", "family": "amorphous insulators on GaN and silicon carbide", "design": {"channel": "4H-SiC", "host": "Si", "guest": "Zr", "share": 0.4, "nitrogen": 0}, "what": "one periodic stack of amorphous Si₀.₆Zr₀.₄O₂ and 4H-SiC(0001), with two interfaces", "formula": "Zr14C120H24O82Si141", "method": "Quenched from the melt with the learned potential PET-MAD, and partly relaxed in r²SCAN with the channel's inner planes held. The barriers use this stack's line-up, HSE06 edges for the channel, and dielectric-dependent PBE0 edges for the vibrating glass. The channel is two mirrored halves, whose backs are capped with hydrogen and face each other across a gap.", "check_against_measurements": {"summary": "Barriers for holes were compared with 18 photoemission values from three groups, mostly of simple oxides on GaN. A change of insulator within one group's values was 0.63 eV off, against 1.03 eV for predicting no change, but among the metal oxides alone it was hardly better than predicting no change. Barriers for electrons failed the same check (1.6 eV off, no better than no change), and oxynitrides, the interface's own dipole and the other properties are unchecked.", "properties": {"barrier for holes": {"bar": "missed, with an error in a change of 0.63 eV, where 0.5 was allowed and predicting no change gives 1.03", "least_change_taken_as_resolved": "0.65 eV"}}, "failed": {"barrier for electrons": "an error in a change of 1.63 eV, against a bar of 0.50 and 1.60 for predicting no change"}}, "known_limit": "Against 12 measured cases on GaN and SiC, ten of this method's conduction edges were within about 0.8 eV, as often high as low. MgO's was about 3 eV too low, and that of an oxide of Al and Ti 1.5 eV too high. So a change in the barrier for electrons between insulators was no better than predicting none.", "caveats": ["By our own rule, a cell is partly crystallised if its cations' strongest Bragg peak is over half a perfect crystal's. Glassy ones have 0.15 to 0.4 of it, and some lie between.", "The hybrid's gaps of these glasses can miss those of real films by about 2 eV either way. Silica's is 9.9 eV against a measured 8.9 (Afanas'ev and Stesmans, 2000), and MgO's barriers on GaN are 2.3 eV for holes and 0.1 for electrons, against a measured 1.2 and 2.8 (Supardan and colleagues, 2019)."], "against_photoemission": "This very pair wasn't compared. In the check's SiO₂ on 4H-SiC, the insulator's conduction edge over the channel's valence edge is 0.13 eV above one group's measured value, and the barrier for holes is 0.88 eV above one group's measured value. This design may miss by another amount.", "quench_ps": 13.8, "partly_crystallised": false, "strongest_bragg_peak_of_the_cations": 0.188, "barriers_ev": {"electrons": 2.072, "holes": 2.542}, "r2scan_gap_at_one_k_point_ev": 2.662, "largest_force_left_ev_angstrom": 0.091, "structure_from_learned_potential": {"lattice_angstrom": [[9.228, 5.328, 0.0], [-9.228, 5.328, 0.0], [0.0, 0.0, 46.034]], "sites_fractional": [["Si", 0.0021, 0.5085, 0.5951], ["Si", 0.17, 0.8407, 0.5943], ["Si", 0.0014, 0.0034, 0.5939], ["Si", 0.164, 0.341, 0.5977], ["Si", 0.338, 0.6751, 0.5966], ["Si", 0.3341, 0.172, 0.5939], ["Si", 0.4977, 0.4989, 0.5972], ["Si", 0.6702, 0.8409, 0.5955], ["Si", 0.5044, 0.0064, 0.5951], ["Si", 0.6662, 0.3367, 0.5923], ["Si", 0.836, 0.6661, 0.5971], ["Si", 0.8342, 0.1715, 0.5947], ["C", 0.1705, 0.6733, 0.5821], ["C", 0.3366, 0.0056, 0.5812], ["C", 0.1665, 0.1733, 0.582], ["C", 0.3332, 0.5044, 0.5834], ["C", 0.5032, 0.8385, 0.5816], ["C", 0.4986, 0.3363, 0.5807], ["C", 0.6683, 0.669, 0.5842], ["C", 0.8367, 0.0053, 0.5814], ["C", 0.6685, 0.1699, 0.5805], ["C", 0.835, 0.5043, 0.5809], ["C", 0.9995, 0.8348, 0.5817], ["C", 0.0003, 0.3396, 0.5821], ["Si", 0.1676, 0.6678, 0.5408], ["Si", 0.3341, 0.0009, 0.5403], ["Si", 0.1666, 0.1684, 0.5407], ["Si", 0.3331, 0.5006, 0.5416], ["Si", 0.5003, 0.8339, 0.5408], ["Si", 0.4992, 0.3338, 0.5402], ["Si", 0.6669, 0.6667, 0.5417], ["Si", 0.8339, 0.0008, 0.5404], ["Si", 0.6669, 0.1667, 0.5401], ["Si", 0.8339, 0.5012, 0.5403], ["Si", 0.9993, 0.8329, 0.5406], ["Si", 0.0002, 0.3346, 0.5409], ["C", 0.1667, 0.5, 0.527], ["C", 0.3333, 0.8333, 0.527], ["C", 0.1667, 1.0, 0.527], ["C", 0.3333, 0.3333, 0.527], ["C", 0.5, 0.6667, 0.527], ["C", 0.5, 0.1667, 0.527], ["C", 0.6667, 0.5, 0.527], ["C", 0.8333, 0.8333, 0.527], ["C", 0.6667, 1.0, 0.527], ["C", 0.8333, 0.3333, 0.527], ["C", 0.0, 0.6667, 0.527], ["C", 0.0, 0.1667, 0.527], ["Si", 0.1667, 0.5, 0.4859], ["Si", 0.3333, 0.8333, 0.4859], ["Si", 0.1667, 1.0, 0.4859], ["Si", 0.3333, 0.3333, 0.4859], ["Si", 0.5, 0.6667, 0.4859], ["Si", 0.5, 0.1667, 0.4859], ["Si", 0.6667, 0.5, 0.4859], ["Si", 0.8333, 0.8333, 0.4859], ["Si", 0.6667, 1.0, 0.4859], ["Si", 0.8333, 0.3333, 0.4859], ["Si", 0.0, 0.6667, 0.4859], ["Si", 0.0, 0.1667, 0.4859], ["C", 0.1667, 0.6667, 0.4722], ["C", 0.3333, 0.0, 0.4722], ["C", 0.1667, 0.1667, 0.4722], ["C", 0.3333, 0.5, 0.4722], ["C", 0.5, 0.8333, 0.4722], ["C", 0.5, 0.3333, 0.4722], ["C", 0.6667, 0.6667, 0.4722], ["C", 0.8333, 0.0, 0.4722], ["C", 0.6667, 0.1667, 0.4722], ["C", 0.8333, 0.5, 0.4722], ["C", 0.0, 0.8333, 0.4722], ["C", 0.0, 0.3333, 0.4722], ["Si", 0.1667, 0.6667, 0.4312], ["Si", 0.3333, 0.0, 0.4312], ["Si", 0.1667, 0.1667, 0.4312], ["Si", 0.3333, 0.5, 0.4312], ["Si", 0.5, 0.8333, 0.4312], ["Si", 0.5, 0.3333, 0.4312], ["Si", 0.6667, 0.6667, 0.4312], ["Si", 0.8333, 0.0, 0.4312], ["Si", 0.6667, 0.1667, 0.4312], ["Si", 0.8333, 0.5, 0.4312], ["Si", 0.0, 0.8333, 0.4312], ["Si", 0.0, 0.3333, 0.4312], ["C", 1.0, 0.5, 0.4177], ["C", 0.1667, 0.8333, 0.4177], ["C", 0.0, 0.0, 0.4177], ["C", 0.1667, 0.3333, 0.4177], ["C", 0.3333, 0.6667, 0.4177], ["C", 0.3333, 0.1667, 0.4177], ["C", 0.5, 0.5, 0.4177], ["C", 0.6667, 0.8333, 0.4177], ["C", 0.5, 1.0, 0.4177], ["C", 0.6667, 0.3333, 0.4177], ["C", 0.8333, 0.6667, 0.4177], ["C", 0.8333, 0.1667, 0.4177], ["Si", 1.0, 0.5, 0.3765], ["Si", 0.1667, 0.8333, 0.3765], ["Si", 0.0, 0.0, 0.3765], ["Si", 0.1667, 0.3333, 0.3765], ["Si", 0.3333, 0.6667, 0.3765], ["Si", 0.3333, 0.1667, 0.3765], ["Si", 0.5, 0.5, 0.3765], ["Si", 0.6667, 0.8333, 0.3765], ["Si", 0.5, 1.0, 0.3765], ["Si", 0.6667, 0.3333, 0.3765], ["Si", 0.8333, 0.6667, 0.3765], ["Si", 0.8333, 0.1667, 0.3765], ["C", 0.1667, 0.6667, 0.3628], ["C", 0.3333, 0.0, 0.3628], ["C", 0.1667, 0.1667, 0.3628], ["C", 0.3333, 0.5, 0.3628], ["C", 0.5, 0.8333, 0.3628], ["C", 0.5, 0.3333, 0.3628], ["C", 0.6667, 0.6667, 0.3628], ["C", 0.8333, 0.0, 0.3628], ["C", 0.6667, 0.1667, 0.3628], ["C", 0.8333, 0.5, 0.3628], ["C", 0.0, 0.8333, 0.3628], ["C", 0.0, 0.3333, 0.3628], ["H", 0.1667, 0.6667, 0.3396], ["H", 0.3333, 0.0, 0.3396], ["H", 0.1667, 0.1667, 0.3396], ["H", 0.3333, 0.5, 0.3396], ["H", 0.5, 0.8333, 0.3396], ["H", 0.5, 0.3333, 0.3396], ["H", 0.6667, 0.6667, 0.3396], ["H", 0.8333, 0.0, 0.3396], ["H", 0.6667, 0.1667, 0.3396], ["H", 0.8333, 0.5, 0.3396], ["H", 0.0, 0.8333, 0.3396], ["H", 0.0, 0.3333, 0.3396], ["Si", 0.002, 0.5051, 0.0009], ["Si", 0.1729, 0.8349, 0.9987], ["Si", 0.0017, 0.9997, 0.9989], ["Si", 0.1673, 0.3331, 0.0015], ["Si", 0.3305, 0.6655, 0.003], ["Si", 0.3354, 0.1659, 0.9993], ["Si", 0.4939, 0.5013, 0.9983], ["Si", 0.6612, 0.8323, 0.9993], ["Si", 0.5053, 0.0035, 0.0005], ["Si", 0.6714, 0.3404, 0.9998], ["Si", 0.836, 0.6695, 0.0004], ["Si", 0.8366, 0.1736, 0.9971], ["C", 0.1664, 0.669, 0.0146], ["C", 0.3369, 0.0012, 0.0135], ["C", 0.1673, 0.1659, 0.0135], ["C", 0.3331, 0.5, 0.0154], ["C", 0.4988, 0.834, 0.0146], ["C", 0.501, 0.3368, 0.0119], ["C", 0.6654, 0.6669, 0.012], ["C", 0.8328, 0.0022, 0.0112], ["C", 0.6711, 0.1724, 0.0129], ["C", 0.8355, 0.5036, 0.0149], ["C", 0.0036, 0.835, 0.0131], ["C", 0.0004, 0.3357, 0.0131], ["Si", 0.1662, 0.6673, 0.0552], ["Si", 0.3337, 0.0, 0.0545], ["Si", 0.1667, 0.1661, 0.0545], ["Si", 0.3336, 0.4997, 0.0555], ["Si", 0.4999, 0.8336, 0.0552], ["Si", 0.5001, 0.3342, 0.054], ["Si", 0.6661, 0.6664, 0.0541], ["Si", 0.8333, 0.0008, 0.0536], ["Si", 0.6679, 0.168, 0.0543], ["Si", 0.8337, 0.5005, 0.0552], ["Si", 0.001, 0.8337, 0.0543], ["Si", 0.9994, 0.3333, 0.0545], ["C", 0.1667, 0.5, 0.0683], ["C", 0.3333, 0.8333, 0.0683], ["C", 0.1667, 1.0, 0.0683], ["C", 0.3333, 0.3333, 0.0683], ["C", 0.5, 0.6667, 0.0683], ["C", 0.5, 0.1667, 0.0683], ["C", 0.6667, 0.5, 0.0683], ["C", 0.8333, 0.8333, 0.0683], ["C", 0.6667, 1.0, 0.0683], ["C", 0.8333, 0.3333, 0.0683], ["C", 0.0, 0.6667, 0.0683], ["C", 0.0, 0.1667, 0.0683], ["Si", 0.1667, 0.5, 0.1094], ["Si", 0.3333, 0.8333, 0.1094], ["Si", 0.1667, 1.0, 0.1094], ["Si", 0.3333, 0.3333, 0.1094], ["Si", 0.5, 0.6667, 0.1094], ["Si", 0.5, 0.1667, 0.1094], ["Si", 0.6667, 0.5, 0.1094], ["Si", 0.8333, 0.8333, 0.1094], ["Si", 0.6667, 1.0, 0.1094], ["Si", 0.8333, 0.3333, 0.1094], ["Si", 0.0, 0.6667, 0.1094], ["Si", 0.0, 0.1667, 0.1094], ["C", 0.1667, 0.6667, 0.1231], ["C", 0.3333, 0.0, 0.1231], ["C", 0.1667, 0.1667, 0.1231], ["C", 0.3333, 0.5, 0.1231], ["C", 0.5, 0.8333, 0.1231], ["C", 0.5, 0.3333, 0.1231], ["C", 0.6667, 0.6667, 0.1231], ["C", 0.8333, 0.0, 0.1231], ["C", 0.6667, 0.1667, 0.1231], ["C", 0.8333, 0.5, 0.1231], ["C", 0.0, 0.8333, 0.1231], ["C", 0.0, 0.3333, 0.1231], ["Si", 0.1667, 0.6667, 0.1641], ["Si", 0.3333, 0.0, 0.1641], ["Si", 0.1667, 0.1667, 0.1641], ["Si", 0.3333, 0.5, 0.1641], ["Si", 0.5, 0.8333, 0.1641], ["Si", 0.5, 0.3333, 0.1641], ["Si", 0.6667, 0.6667, 0.1641], ["Si", 0.8333, 0.0, 0.1641], ["Si", 0.6667, 0.1667, 0.1641], ["Si", 0.8333, 0.5, 0.1641], ["Si", 0.0, 0.8333, 0.1641], ["Si", 0.0, 0.3333, 0.1641], ["C", 1.0, 0.5, 0.1776], ["C", 0.1667, 0.8333, 0.1776], ["C", 0.0, 0.0, 0.1776], ["C", 0.1667, 0.3333, 0.1776], ["C", 0.3333, 0.6667, 0.1776], ["C", 0.3333, 0.1667, 0.1776], ["C", 0.5, 0.5, 0.1776], ["C", 0.6667, 0.8333, 0.1776], ["C", 0.5, 1.0, 0.1776], ["C", 0.6667, 0.3333, 0.1776], ["C", 0.8333, 0.6667, 0.1776], ["C", 0.8333, 0.1667, 0.1776], ["Si", 1.0, 0.5, 0.2188], ["Si", 0.1667, 0.8333, 0.2188], ["Si", 0.0, 0.0, 0.2188], ["Si", 0.1667, 0.3333, 0.2188], ["Si", 0.3333, 0.6667, 0.2188], ["Si", 0.3333, 0.1667, 0.2188], ["Si", 0.5, 0.5, 0.2188], ["Si", 0.6667, 0.8333, 0.2188], ["Si", 0.5, 1.0, 0.2188], ["Si", 0.6667, 0.3333, 0.2188], ["Si", 0.8333, 0.6667, 0.2188], ["Si", 0.8333, 0.1667, 0.2188], ["C", 0.1667, 0.6667, 0.2325], ["C", 0.3333, 0.0, 0.2325], ["C", 0.1667, 0.1667, 0.2325], ["C", 0.3333, 0.5, 0.2325], ["C", 0.5, 0.8333, 0.2325], ["C", 0.5, 0.3333, 0.2325], ["C", 0.6667, 0.6667, 0.2325], ["C", 0.8333, 0.0, 0.2325], ["C", 0.6667, 0.1667, 0.2325], ["C", 0.8333, 0.5, 0.2325], ["C", 0.0, 0.8333, 0.2325], ["C", 0.0, 0.3333, 0.2325], ["H", 0.1667, 0.6667, 0.2557], ["H", 0.3333, 0.0, 0.2557], ["H", 0.1667, 0.1667, 0.2557], ["H", 0.3333, 0.5, 0.2557], ["H", 0.5, 0.8333, 0.2557], ["H", 0.5, 0.3333, 0.2557], ["H", 0.6667, 0.6667, 0.2557], ["H", 0.8333, 0.0, 0.2557], ["H", 0.6667, 0.1667, 0.2557], ["H", 0.8333, 0.5, 0.2557], ["H", 0.0, 0.8333, 0.2557], ["H", 0.0, 0.3333, 0.2557], ["O", 0.1713, 0.8683, 0.6299], ["Zr", 0.8212, 0.9962, 0.6634], ["O", 0.256, 0.521, 0.921], ["O", 0.7389, 0.2462, 0.9116], ["O", 0.4218, 0.2835, 0.7183], ["O", 0.6464, 0.1207, 0.8456], ["O", 0.2441, 0.0327, 0.7325], ["O", 0.6631, 0.3363, 0.6272], ["O", 0.6328, 0.674, 0.7293], ["O", 0.4346, 0.8292, 0.9241], ["O", 0.3655, 0.8869, 0.6913], ["O", 0.1034, 0.8209, 0.8409], ["O", 0.4715, 0.3697, 0.8311], ["Si", 0.8224, 0.1685, 0.9259], ["O", 0.1594, 0.2238, 0.7422], ["Zr", 0.0247, 0.2467, 0.7677], ["O", 0.5544, 0.1407, 0.745], ["O", 0.685, 0.8677, 0.6305], ["Si", 0.6765, 0.7047, 0.6957], ["O", 0.5873, 0.7733, 0.6812], ["O", 0.013, 0.9942, 0.9636], ["Zr", 0.2298, 0.704, 0.9233], ["O", 0.1007, 0.469, 0.7525], ["O", 0.5154, 0.0159, 0.6307], ["Zr", 0.4691, 0.374, 0.6708], ["Zr", 0.6963, 0.32, 0.7648], ["Si", 0.9257, 0.5806, 0.6542], ["O", 0.8601, 0.5158, 0.9174], ["O", 0.4863, 0.471, 0.6316], ["O", 0.1872, 0.1574, 0.9101], ["O", 0.6733, 0.9272, 0.7463], ["Si", 0.7746, 0.289, 0.8392], ["Si", 0.4495, 0.3835, 0.7973], ["O", 0.9959, 0.1742, 0.6763], ["Si", 0.5896, 0.7547, 0.7537], ["O", 0.0973, 0.4504, 0.6867], ["O", 0.8394, 0.4328, 0.6741], ["Zr", 0.2635, 0.5787, 0.7842], ["O", 0.4645, 0.6088, 0.8705], ["Si", 0.17, 0.0102, 0.643], ["O", 0.1783, 0.3464, 0.9661], ["Zr", 0.9865, 0.8196, 0.875], ["O", 0.5848, 0.3921, 0.8977], ["Si", 0.1077, 0.3705, 0.8395], ["O", 0.4696, 0.8212, 0.8415], ["O", 0.9611, 0.8855, 0.7439], ["O", 0.3107, 0.6413, 0.9676], ["Si", 0.5253, 0.9806, 0.8272], ["O", 0.7567, 0.3287, 0.8063], ["Zr", 0.0501, 0.8704, 0.7074], ["O", 0.8882, 0.0555, 0.7859], ["Si", 0.7293, 0.3818, 0.8981], ["O", 0.8261, 0.4406, 0.7338], ["O", 0.8404, 0.6556, 0.9647], ["Zr", 0.7079, 0.2334, 0.6573], ["O", 0.1881, 0.8357, 0.9632], ["O", 0.7654, 0.3968, 0.863], ["O", 0.1455, 0.2826, 0.8627], ["O", 0.1424, 0.9086, 0.787], ["Si", 0.0692, 0.1636, 0.8891], ["O", 0.8129, 0.2041, 0.7595], ["O", 0.1219, 0.8393, 0.9093], ["O", 0.0164, 0.0017, 0.6307], ["Zr", 0.4326, 0.0795, 0.7111], ["Si", 0.7262, 0.6349, 0.7947], ["O", 0.8482, 0.8392, 0.6887], ["Si", 0.3065, 0.4955, 0.9518], ["O", 0.3499, 0.6987, 0.6317], ["O", 0.1148, 0.3439, 0.8043], ["O", 0.676, 0.0488, 0.6784], ["O", 0.2574, 0.6976, 0.8811], ["Si", 0.363, 0.6716, 0.8598], ["O", 0.3865, 0.4874, 0.7898], ["Zr", 0.5946, 0.5263, 0.8639], ["O", 0.6301, 0.8216, 0.9644], ["Si", 0.1299, 0.3377, 0.6689], ["O", 0.6179, 0.4658, 0.7813], ["O", 0.9929, 0.5199, 0.9649], ["O", 0.1765, 0.0193, 0.6772], ["O", 0.3115, 0.1572, 0.6301], ["O", 0.848, 0.1934, 0.9615], ["Si", 0.0171, 0.802, 0.7651], ["O", 0.3323, 0.1502, 0.9643], ["O", 0.8822, 0.6708, 0.7816], ["O", 0.8287, 0.1685, 0.6305], ["Si", 0.5751, 0.9106, 0.944], ["O", 0.2848, 0.3615, 0.679], ["Si", 0.2115, 0.8598, 0.8138], ["O", 0.1448, 0.3463, 0.6327], ["O", 0.2388, 0.5423, 0.8375], ["O", 0.6655, 0.7372, 0.7828], ["O", 0.7011, 0.3701, 0.9645], ["O", 0.967, 0.2082, 0.9079], ["Zr", 0.473, 0.8514, 0.6611], ["O", 0.7226, 0.6338, 0.8287], ["O", 0.7896, 0.6774, 0.8817], ["O", 0.5311, 0.0053, 0.9655], ["Zr", 0.0161, 0.5315, 0.7165], ["O", 0.0741, 0.7322, 0.7383], ["O", 0.9802, 0.0018, 0.8753], ["Zr", 0.1718, 0.0113, 0.9387], ["O", 0.5255, 0.2108, 0.6762], ["O", 0.8531, 0.6538, 0.6331], ["Si", 0.8449, 0.5151, 0.952], ["O", 0.9397, 0.3219, 0.8443], ["O", 0.4584, 0.5035, 0.9629], ["Si", 0.2983, 0.2034, 0.7432], ["O", 0.6452, 0.553, 0.6827], ["O", 0.7082, 0.9986, 0.9222], ["O", 0.3702, 0.2395, 0.776], ["O", 0.4203, 0.7035, 0.7566], ["O", 0.0067, 0.5303, 0.6304], ["O", 0.218, 0.7231, 0.7998], ["Si", 0.7376, 0.037, 0.7736], ["O", 0.0173, 0.689, 0.6816], ["O", 0.3784, 0.9879, 0.8207], ["O", 0.6087, 0.9946, 0.7965]]}, "structure_after_r2scan": {"lattice_angstrom": [[9.228, 5.328, 0.0], [-9.228, 5.328, 0.0], [0.0, 0.0, 46.034]], "sites_fractional": [["Si", 0.0017, 0.5046, 0.5949], ["Si", 0.1684, 0.8365, 0.5943], ["Si", 0.0005, 0.9995, 0.5936], ["Si", 0.1645, 0.3376, 0.5972], ["Si", 0.336, 0.6712, 0.5962], ["Si", 0.3325, 0.1677, 0.5941], ["Si", 0.4965, 0.4969, 0.5961], ["Si", 0.6688, 0.8362, 0.5958], ["Si", 0.5037, 0.0024, 0.5954], ["Si", 0.6627, 0.3325, 0.5935], ["Si", 0.8343, 0.6609, 0.5971], ["Si", 0.8345, 0.1685, 0.5948], ["C", 0.1689, 0.6701, 0.5819], ["C", 0.3359, 0.0023, 0.5815], ["C", 0.166, 0.1698, 0.5821], ["C", 0.3321, 0.5016, 0.5828], ["C", 0.5026, 0.8354, 0.5817], ["C", 0.497, 0.3327, 0.5808], ["C", 0.6679, 0.666, 0.5839], ["C", 0.8356, 0.0016, 0.5816], ["C", 0.668, 0.1677, 0.5811], ["C", 0.8325, 0.4987, 0.5813], ["C", 0.998, 0.8309, 0.5818], ["C", 0.0004, 0.3364, 0.5821], ["Si", 0.1673, 0.6674, 0.5407], ["Si", 0.3343, 0.0004, 0.5405], ["Si", 0.1666, 0.1679, 0.5407], ["Si", 0.3328, 0.5002, 0.5413], ["Si", 0.5004, 0.8336, 0.5408], ["Si", 0.4989, 0.3329, 0.5402], ["Si", 0.667, 0.6664, 0.5416], ["Si", 0.8337, 0.0002, 0.5405], ["Si", 0.6669, 0.1666, 0.5404], ["Si", 0.8332, 0.4999, 0.5405], ["Si", 0.9988, 0.832, 0.5406], ["Si", 0.0002, 0.334, 0.5409], ["C", 0.1667, 0.5, 0.527], ["C", 0.3333, 0.8333, 0.527], ["C", 0.1667, 1.0, 0.527], ["C", 0.3333, 0.3333, 0.527], ["C", 0.5, 0.6667, 0.527], ["C", 0.5, 0.1667, 0.527], ["C", 0.6667, 0.5, 0.527], ["C", 0.8333, 0.8333, 0.527], ["C", 0.6667, 1.0, 0.527], ["C", 0.8333, 0.3333, 0.527], ["C", 0.0, 0.6667, 0.527], ["C", 0.0, 0.1667, 0.527], ["Si", 0.1667, 0.5, 0.4859], ["Si", 0.3333, 0.8333, 0.4859], ["Si", 0.1667, 1.0, 0.4859], ["Si", 0.3333, 0.3333, 0.4859], ["Si", 0.5, 0.6667, 0.4859], ["Si", 0.5, 0.1667, 0.4859], ["Si", 0.6667, 0.5, 0.4859], ["Si", 0.8333, 0.8333, 0.4859], ["Si", 0.6667, 1.0, 0.4859], ["Si", 0.8333, 0.3333, 0.4859], ["Si", 0.0, 0.6667, 0.4859], ["Si", 0.0, 0.1667, 0.4859], ["C", 0.1667, 0.6667, 0.4722], ["C", 0.3333, 0.0, 0.4722], ["C", 0.1667, 0.1667, 0.4722], ["C", 0.3333, 0.5, 0.4722], ["C", 0.5, 0.8333, 0.4722], ["C", 0.5, 0.3333, 0.4722], ["C", 0.6667, 0.6667, 0.4722], ["C", 0.8333, 0.0, 0.4722], ["C", 0.6667, 0.1667, 0.4722], ["C", 0.8333, 0.5, 0.4722], ["C", 0.0, 0.8333, 0.4722], ["C", 0.0, 0.3333, 0.4722], ["Si", 0.1667, 0.6667, 0.4312], ["Si", 0.3333, 0.0, 0.4312], ["Si", 0.1667, 0.1667, 0.4312], ["Si", 0.3333, 0.5, 0.4312], ["Si", 0.5, 0.8333, 0.4312], ["Si", 0.5, 0.3333, 0.4312], ["Si", 0.6667, 0.6667, 0.4312], ["Si", 0.8333, 0.0, 0.4312], ["Si", 0.6667, 0.1667, 0.4312], ["Si", 0.8333, 0.5, 0.4312], ["Si", 0.0, 0.8333, 0.4312], ["Si", 0.0, 0.3333, 0.4312], ["C", 1.0, 0.5, 0.4177], ["C", 0.1667, 0.8333, 0.4177], ["C", 0.0, 0.0, 0.4177], ["C", 0.1667, 0.3333, 0.4177], ["C", 0.3333, 0.6667, 0.4177], ["C", 0.3333, 0.1667, 0.4177], ["C", 0.5, 0.5, 0.4177], ["C", 0.6667, 0.8333, 0.4177], ["C", 0.5, 1.0, 0.4177], ["C", 0.6667, 0.3333, 0.4177], ["C", 0.8333, 0.6667, 0.4177], ["C", 0.8333, 0.1667, 0.4177], ["Si", 1.0, 0.5, 0.3765], ["Si", 0.1667, 0.8333, 0.3765], ["Si", 0.0, 0.0, 0.3765], ["Si", 0.1667, 0.3333, 0.3765], ["Si", 0.3333, 0.6667, 0.3765], ["Si", 0.3333, 0.1667, 0.3765], ["Si", 0.5, 0.5, 0.3765], ["Si", 0.6667, 0.8333, 0.3765], ["Si", 0.5, 1.0, 0.3765], ["Si", 0.6667, 0.3333, 0.3765], ["Si", 0.8333, 0.6667, 0.3765], ["Si", 0.8333, 0.1667, 0.3765], ["C", 0.1667, 0.6667, 0.3628], ["C", 0.3333, 0.0, 0.3628], ["C", 0.1667, 0.1667, 0.3628], ["C", 0.3333, 0.5, 0.3628], ["C", 0.5, 0.8333, 0.3628], ["C", 0.5, 0.3333, 0.3628], ["C", 0.6667, 0.6667, 0.3628], ["C", 0.8333, 0.0, 0.3628], ["C", 0.6667, 0.1667, 0.3628], ["C", 0.8333, 0.5, 0.3628], ["C", 0.0, 0.8333, 0.3628], ["C", 0.0, 0.3333, 0.3628], ["H", 0.1667, 0.6667, 0.3396], ["H", 0.3333, 0.0, 0.3396], ["H", 0.1667, 0.1667, 0.3396], ["H", 0.3333, 0.5, 0.3396], ["H", 0.5, 0.8333, 0.3396], ["H", 0.5, 0.3333, 0.3396], ["H", 0.6667, 0.6667, 0.3396], ["H", 0.8333, 0.0, 0.3396], ["H", 0.6667, 0.1667, 0.3396], ["H", 0.8333, 0.5, 0.3396], ["H", 0.0, 0.8333, 0.3396], ["H", 0.0, 0.3333, 0.3396], ["Si", 0.0004, 0.5017, 0.0008], ["Si", 0.1718, 0.8318, 0.9993], ["Si", 0.0004, 0.9965, 0.9989], ["Si", 0.1657, 0.3299, 0.0018], ["Si", 0.3288, 0.6622, 0.003], ["Si", 0.3331, 0.1625, 0.9993], ["Si", 0.493, 0.4981, 0.9987], ["Si", 0.6592, 0.8289, 0.9995], ["Si", 0.5038, 0.0003, 0.0005], ["Si", 0.6694, 0.3363, 0.0], ["Si", 0.8344, 0.6661, 0.0002], ["Si", 0.8353, 0.1691, 0.9974], ["C", 0.165, 0.6656, 0.0146], ["C", 0.3362, 0.999, 0.0136], ["C", 0.1657, 0.1632, 0.0136], ["C", 0.3319, 0.4975, 0.0155], ["C", 0.497, 0.8311, 0.0146], ["C", 0.4995, 0.3334, 0.0119], ["C", 0.6647, 0.6645, 0.012], ["C", 0.8315, 0.9987, 0.0112], ["C", 0.6697, 0.1691, 0.0128], ["C", 0.834, 0.5006, 0.0148], ["C", 0.0019, 0.8318, 0.013], ["C", 0.999, 0.3329, 0.013], ["Si", 0.1659, 0.6667, 0.0552], ["Si", 0.3338, 0.9996, 0.0545], ["Si", 0.1664, 0.1656, 0.0545], ["Si", 0.3334, 0.4994, 0.0555], ["Si", 0.4993, 0.833, 0.0551], ["Si", 0.4997, 0.3334, 0.0539], ["Si", 0.666, 0.666, 0.054], ["Si", 0.833, 1.0, 0.0536], ["Si", 0.6676, 0.1674, 0.0542], ["Si", 0.8336, 0.5001, 0.0551], ["Si", 0.0006, 0.8331, 0.0542], ["Si", 0.9991, 0.333, 0.0544], ["C", 0.1667, 0.5, 0.0683], ["C", 0.3333, 0.8333, 0.0683], ["C", 0.1667, 1.0, 0.0683], ["C", 0.3333, 0.3333, 0.0683], ["C", 0.5, 0.6667, 0.0683], ["C", 0.5, 0.1667, 0.0683], ["C", 0.6667, 0.5, 0.0683], ["C", 0.8333, 0.8333, 0.0683], ["C", 0.6667, 1.0, 0.0683], ["C", 0.8333, 0.3333, 0.0683], ["C", 0.0, 0.6667, 0.0683], ["C", 0.0, 0.1667, 0.0683], ["Si", 0.1667, 0.5, 0.1094], ["Si", 0.3333, 0.8333, 0.1094], ["Si", 0.1667, 1.0, 0.1094], ["Si", 0.3333, 0.3333, 0.1094], ["Si", 0.5, 0.6667, 0.1094], ["Si", 0.5, 0.1667, 0.1094], ["Si", 0.6667, 0.5, 0.1094], ["Si", 0.8333, 0.8333, 0.1094], ["Si", 0.6667, 1.0, 0.1094], ["Si", 0.8333, 0.3333, 0.1094], ["Si", 0.0, 0.6667, 0.1094], ["Si", 0.0, 0.1667, 0.1094], ["C", 0.1667, 0.6667, 0.1231], ["C", 0.3333, 0.0, 0.1231], ["C", 0.1667, 0.1667, 0.1231], ["C", 0.3333, 0.5, 0.1231], ["C", 0.5, 0.8333, 0.1231], ["C", 0.5, 0.3333, 0.1231], ["C", 0.6667, 0.6667, 0.1231], ["C", 0.8333, 0.0, 0.1231], ["C", 0.6667, 0.1667, 0.1231], ["C", 0.8333, 0.5, 0.1231], ["C", 0.0, 0.8333, 0.1231], ["C", 0.0, 0.3333, 0.1231], ["Si", 0.1667, 0.6667, 0.1641], ["Si", 0.3333, 0.0, 0.1641], ["Si", 0.1667, 0.1667, 0.1641], ["Si", 0.3333, 0.5, 0.1641], ["Si", 0.5, 0.8333, 0.1641], ["Si", 0.5, 0.3333, 0.1641], ["Si", 0.6667, 0.6667, 0.1641], ["Si", 0.8333, 0.0, 0.1641], ["Si", 0.6667, 0.1667, 0.1641], ["Si", 0.8333, 0.5, 0.1641], ["Si", 0.0, 0.8333, 0.1641], ["Si", 0.0, 0.3333, 0.1641], ["C", 1.0, 0.5, 0.1776], ["C", 0.1667, 0.8333, 0.1776], ["C", 0.0, 0.0, 0.1776], ["C", 0.1667, 0.3333, 0.1776], ["C", 0.3333, 0.6667, 0.1776], ["C", 0.3333, 0.1667, 0.1776], ["C", 0.5, 0.5, 0.1776], ["C", 0.6667, 0.8333, 0.1776], ["C", 0.5, 1.0, 0.1776], ["C", 0.6667, 0.3333, 0.1776], ["C", 0.8333, 0.6667, 0.1776], ["C", 0.8333, 0.1667, 0.1776], ["Si", 1.0, 0.5, 0.2188], ["Si", 0.1667, 0.8333, 0.2188], ["Si", 0.0, 0.0, 0.2188], ["Si", 0.1667, 0.3333, 0.2188], ["Si", 0.3333, 0.6667, 0.2188], ["Si", 0.3333, 0.1667, 0.2188], ["Si", 0.5, 0.5, 0.2188], ["Si", 0.6667, 0.8333, 0.2188], ["Si", 0.5, 1.0, 0.2188], ["Si", 0.6667, 0.3333, 0.2188], ["Si", 0.8333, 0.6667, 0.2188], ["Si", 0.8333, 0.1667, 0.2188], ["C", 0.1667, 0.6667, 0.2325], ["C", 0.3333, 0.0, 0.2325], ["C", 0.1667, 0.1667, 0.2325], ["C", 0.3333, 0.5, 0.2325], ["C", 0.5, 0.8333, 0.2325], ["C", 0.5, 0.3333, 0.2325], ["C", 0.6667, 0.6667, 0.2325], ["C", 0.8333, 0.0, 0.2325], ["C", 0.6667, 0.1667, 0.2325], ["C", 0.8333, 0.5, 0.2325], ["C", 0.0, 0.8333, 0.2325], ["C", 0.0, 0.3333, 0.2325], ["H", 0.1667, 0.6667, 0.2557], ["H", 0.3333, 0.0, 0.2557], ["H", 0.1667, 0.1667, 0.2557], ["H", 0.3333, 0.5, 0.2557], ["H", 0.5, 0.8333, 0.2557], ["H", 0.5, 0.3333, 0.2557], ["H", 0.6667, 0.6667, 0.2557], ["H", 0.8333, 0.0, 0.2557], ["H", 0.6667, 0.1667, 0.2557], ["H", 0.8333, 0.5, 0.2557], ["H", 0.0, 0.8333, 0.2557], ["H", 0.0, 0.3333, 0.2557], ["O", 0.1692, 0.863, 0.6299], ["Zr", 0.8323, 0.9916, 0.662], ["O", 0.2551, 0.511, 0.9211], ["O", 0.7418, 0.2357, 0.912], ["O", 0.3991, 0.2487, 0.7218], ["O", 0.6209, 0.0901, 0.8456], ["O", 0.2207, 0.995, 0.7336], ["O", 0.6454, 0.324, 0.6287], ["O", 0.6213, 0.645, 0.7279], ["O", 0.428, 0.8222, 0.924], ["O", 0.3639, 0.8768, 0.6906], ["O", 0.0844, 0.7848, 0.8419], ["O", 0.4494, 0.3286, 0.8324], ["Si", 0.8218, 0.1553, 0.9264], ["O", 0.1272, 0.1798, 0.7414], ["Zr", 0.0014, 0.21, 0.7682], ["O", 0.535, 0.1136, 0.7476], ["O", 0.682, 0.8572, 0.6311], ["Si", 0.6618, 0.6802, 0.6942], ["O", 0.5532, 0.7279, 0.6809], ["O", 0.0118, 0.9883, 0.9636], ["Zr", 0.2228, 0.6905, 0.9242], ["O", 0.0821, 0.4338, 0.7526], ["O", 0.5173, 0.0103, 0.6311], ["Zr", 0.4718, 0.3586, 0.6659], ["Zr", 0.687, 0.2936, 0.7646], ["Si", 0.9176, 0.5635, 0.6537], ["O", 0.8502, 0.5032, 0.9169], ["O", 0.4835, 0.4709, 0.6305], ["O", 0.1843, 0.138, 0.9089], ["O", 0.6515, 0.8905, 0.747], ["Si", 0.7546, 0.2566, 0.8396], ["Si", 0.4198, 0.3405, 0.7989], ["O", 0.0025, 0.1675, 0.6759], ["Si", 0.571, 0.7169, 0.7529], ["O", 0.1068, 0.4426, 0.6862], ["O", 0.8342, 0.4101, 0.672], ["Zr", 0.2437, 0.5434, 0.7842], ["O", 0.4451, 0.577, 0.8698], ["Si", 0.1664, 0.002, 0.6436], ["O", 0.1766, 0.3407, 0.9664], ["Zr", 0.9711, 0.7905, 0.876], ["O", 0.573, 0.3668, 0.8983], ["Si", 0.0854, 0.338, 0.8398], ["O", 0.4468, 0.7891, 0.8415], ["O", 0.934, 0.8413, 0.7437], ["O", 0.3063, 0.6331, 0.9675], ["Si", 0.5013, 0.9479, 0.8273], ["O", 0.7446, 0.2982, 0.8064], ["Zr", 0.0338, 0.8436, 0.7075], ["O", 0.8657, 0.02, 0.7868], ["Si", 0.7214, 0.3638, 0.8982], ["O", 0.814, 0.4007, 0.7319], ["O", 0.8375, 0.6491, 0.9644], ["Zr", 0.6935, 0.2084, 0.6571], ["O", 0.1871, 0.8305, 0.9638], ["O", 0.75, 0.3699, 0.8629], ["O", 0.13, 0.2502, 0.8616], ["O", 0.1063, 0.8618, 0.7878], ["Si", 0.0598, 0.1379, 0.8891], ["O", 0.7912, 0.1663, 0.7598], ["O", 0.1078, 0.816, 0.9103], ["O", 0.0149, 0.9967, 0.6306], ["Zr", 0.4179, 0.0613, 0.7127], ["Si", 0.6983, 0.5881, 0.7938], ["O", 0.8315, 0.8214, 0.6879], ["Si", 0.3057, 0.4878, 0.952], ["O", 0.3448, 0.6909, 0.6312], ["O", 0.0901, 0.3138, 0.8045], ["O", 0.679, 0.0285, 0.6779], ["O", 0.2434, 0.6748, 0.8818], ["Si", 0.3419, 0.6401, 0.8602], ["O", 0.3647, 0.4525, 0.7927], ["Zr", 0.5759, 0.4939, 0.8638], ["O", 0.6239, 0.8143, 0.9646], ["Si", 0.1384, 0.3301, 0.6683], ["O", 0.5853, 0.4178, 0.7814], ["O", 0.9899, 0.5149, 0.9644], ["O", 0.1614, 0.9998, 0.6779], ["O", 0.3094, 0.1512, 0.631], ["O", 0.8473, 0.1842, 0.9617], ["Si", 0.9884, 0.7556, 0.7647], ["O", 0.3259, 0.1436, 0.9644], ["O", 0.8504, 0.6163, 0.7792], ["O", 0.8292, 0.1618, 0.6305], ["Si", 0.5689, 0.9024, 0.944], ["O", 0.2906, 0.3447, 0.6781], ["Si", 0.1867, 0.8217, 0.8138], ["O", 0.1491, 0.3408, 0.6324], ["O", 0.2124, 0.5105, 0.8388], ["O", 0.6435, 0.6947, 0.782], ["O", 0.6982, 0.3636, 0.9646], ["O", 0.9652, 0.1895, 0.9086], ["Zr", 0.4705, 0.8347, 0.6611], ["O", 0.7005, 0.5908, 0.8277], ["O", 0.7708, 0.6488, 0.8807], ["O", 0.5292, 0.0003, 0.9654], ["Zr", 0.0072, 0.5027, 0.7162], ["O", 0.0552, 0.6967, 0.7381], ["O", 0.9653, 0.9732, 0.877], ["Zr", 0.1687, 0.9983, 0.9392], ["O", 0.5206, 0.1948, 0.6783], ["O", 0.8481, 0.642, 0.6331], ["Si", 0.8402, 0.5078, 0.9517], ["O", 0.9163, 0.2816, 0.8459], ["O", 0.4575, 0.498, 0.9633], ["Si", 0.2688, 0.1644, 0.7448], ["O", 0.6442, 0.5319, 0.6813], ["O", 0.7033, 0.9873, 0.9223], ["O", 0.324, 0.1955, 0.7787], ["O", 0.4004, 0.6598, 0.7558], ["O", 0.0079, 0.525, 0.6302], ["O", 0.196, 0.687, 0.7996], ["Si", 0.7148, 0.0002, 0.7742], ["O", 0.0046, 0.6669, 0.6819], ["O", 0.3536, 0.9526, 0.8199], ["O", 0.5865, 0.9582, 0.7971]]}, "definitions": "The barrier for holes is the channel's valence edge less the insulator's, and that for electrons is the insulator's conduction edge less the channel's. By our own rule, the glass's valence edge passes over one filled level for every 20 anions, which in oxides usually puts it 0.2 to 0.7 eV under the highest, and with nitrogen can put it further. Its conduction edge passes over up to as many empty levels that are spread over fewer than ten atoms.", "run_times": ["r²SCAN and HSE06 on the channel's crystal (8 atoms): 8 s on 16 vCPUs (Intel Xeon).", "melt, quench and vibrations of the glass with PET-MAD, 6 runs (105 atoms): 914 to 1,838 s each on 4 vCPUs (AMD EPYC, Intel Xeon).", "r²SCAN relaxation of the glass in the DFT code, 6 runs (105 atoms): 167 to 313 s each on 16 vCPUs (AMD EPYC).", "levels of the glass in the DFT code, once with HSE06 and twice with dielectric-dependent PBE0, 6 runs (105 atoms): 193 to 270 s each on 16 vCPUs (AMD EPYC).", "melt and quench of the insulator on the channel with PET-MAD, 10 runs (285 atoms): 733 to 1,445 s each on 16 vCPUs (AMD EPYC, Intel Xeon).", "r²SCAN relaxation of the stack in the DFT code, 10 runs (381 atoms): 179 to 457 s each on 16 vCPUs (AMD EPYC, Intel Xeon)."]}